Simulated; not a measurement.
{"formula": "C16H16O2S", "space_group": "P-1", "property": "band gap", "method": {"name": "HSE06, without phonons or spin–orbit coupling, but for the values that name the coupling", "program": "dft", "known_error": ""}, "notes": ["HSE06's band edges were sought on its k-mesh, at points where the ground state's bands lie at or near their edges, and where its own levels pointed to a narrower gap. So a place that symmetry doesn't fix is usually taken from those bands, and is only rough.", "Coordinates of k are in the reciprocal axes of the conventional cell."], "structure": {"cell": {"a": 7.464, "b": 8.013, "c": 11.378, "alpha": 85.6, "beta": 83.23, "gamma": 71.89}, "sites": [["C", "2i", 0.0401, 0.4417, 0.2149], ["C", "2i", 0.0661, 0.709, 0.0517], ["C", "2i", 0.1128, 0.3067, 0.9075], ["C", "2i", 0.1275, 0.4417, 0.8225], ["C", "2i", 0.2151, 0.4595, 0.1726], ["C", "2i", 0.2299, 0.5946, 0.0912], ["C", "2i", 0.2395, 0.9971, 0.3492], ["C", "2i", 0.237, 0.7051, 0.4436], ["C", "2i", 0.2516, 0.8723, 0.455], ["C", "2i", 0.246, 0.4025, 0.5194], ["C", "2i", 0.2571, 0.5818, 0.5377], ["C", "2i", 0.2781, 0.9176, 0.5656], ["C", "2i", 0.2801, 0.1799, 0.9535], ["C", "2i", 0.2945, 0.7996, 0.6638], ["C", "2i", 0.2893, 0.629, 0.6485], ["C", "2i", 0.307, 0.8654, 0.7815], ["H", "2i", 0.0316, 0.3361, 0.2784], ["H", "2i", 0.0731, 0.8148, -0.0118], ["H", "2i", 0.0937, 1.0476, 0.3258], ["H", "2i", 0.1361, 0.3705, 0.5808], ["H", "2i", 0.168, 0.9525, 0.8141], ["H", "2i", 0.2862, 0.1085, 0.3662], ["H", "2i", 0.2143, 0.6684, 0.3578], ["H", "2i", 0.2136, 0.3947, 0.4294], ["H", "2i", 0.2862, 0.0483, 0.577], ["H", "2i", 0.3416, 0.367, 0.2045], ["H", "2i", 0.3668, 0.6104, 0.0603], ["H", "2i", 0.4053, 0.9431, 0.7733], ["H", "2i", 0.3268, 0.9301, 0.2725], ["H", "2i", 0.3803, 0.3023, 0.5338], ["H", "2i", 0.3685, 0.969, 0.0479], ["H", "2i", 0.3495, 0.7598, 0.8483], ["O", "2i", 0.2453, 0.0575, 0.029], ["O", "2i", 0.4429, 0.1852, 0.9227], ["S", "2i", 0.3486, 0.4628, 0.763]], "relaxed_in": "r²SCAN+rVV10", "starting_structure": "a measured one from the Crystallography Open Database"}, "values": {"band_gap_eV": 3.43, "gap_type": "indirect", "valence_top_at": "near k = (0.13, 0.34, 0.4)", "conduction_bottom_at": "zone-boundary point k = (0.5, 0, 0.5)", "least_direct_gap_eV": 3.49, "least_direct_gap_at": "zone-boundary point k = (0.5, 0, 0.5)", "band_gap_with_spin_orbit_eV": 3.43}, "ground_state": {"method": "r²SCAN+rVV10", "program": "dft", "energy_above_hull_meV_per_atom": 130, "band_gap_eV": 2.69, "magnetic_order": "none"}, "notes_on_the_results": {"notes": ["Spin–orbit coupling doesn't change the gap in r²SCAN on this structure, and so is taken not to change HSE06's.", "The remaining notes are on the crystal's structure and ground state.", "Its volume ends 7% smaller than in the measured structure from which it began. The calculation leaves out thermal and zero-point expansion."]}, "run_times": {"this_property": ["HSE06 single point with band energies (70 atoms, 18 k-points, bands at 7 k-points): 80 s on 32 vCPUs (Intel Xeon).", "r²SCAN single point, 2 runs (70 atoms): 15 s (18 k-points) and 42 s (75 k-points) on 16 vCPUs (Intel Xeon).", "r²SCAN single point with band energies, 2 runs (70 atoms, 18 k-points): 17 s (bands at 22 k-points) and 21 s (bands at 96 k-points) on 16 vCPUs.", "r²SCAN+SOC single point with band energies (70 atoms, 18 k-points, with a search for the band edges over many further k-points): 17 s on 16 vCPUs (AMD EPYC).", "Together these used 73 vCPU-minutes.", "Of these, the runs added for a study of the band edges with spin–orbit coupling (methods run: r²SCAN, r²SCAN+SOC) used 30 vCPU-minutes.", "A calculation may also rest on runs that weren't added for it."]}}